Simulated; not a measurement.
{"formula": "Sc3Mg3Pd2", "space_group": "P-62m", "property": "Bader charges", "method": {"name": "r²SCAN, with Bader's analysis of the density", "program": "our DFT code", "known_error": "In our tests on over 100 crystals, our DFT code's and VASP's mean charges of an element differed by 0.01 e in the median, and by about 0.3 e at most, in perchlorates, where our DFT code's match a calculation with all the electrons."}, "notes": ["A Bader charge is not an oxidation state: in a salt it's usually smaller, and in an alloy it also counts how the atoms share the space.", "Our own script averages the atoms' charges, and gives any maximum of the density on a bond between two like atoms of a non-metal or metalloid to those atoms.", "Electrons between the atoms, as in an electride, count as an atom's unless the density has a maximum there."], "values": {"mean_charges_e": {"Sc": 1.38, "Mg": 0.65, "Pd": -3.05}, "mean_basin_volumes_Å3": {"Sc": 13.5, "Mg": 15.9, "Pd": 38.2}}, "structure": {"cell": {"a": 7.553, "c": 3.333}, "sites": [["Sc", "3f", 0.4272, 0, 0], ["Mg", "3g", 0.7694, 0, 0.5], ["Pd", "2d", "1/3", "2/3", 0.5]], "relaxed_in": "r²SCAN", "starting_structure": "a calculated one from the Alexandria database"}, "ground_state": {"method": "r²SCAN", "program": "our DFT code", "energy_above_hull_meV_per_atom": 6, "magnetic_order": "none"}, "run_times": {"this_property": ["Our DFT code, r²SCAN single point with Bader charges (8 atoms, 735 k-points): 31 s on 4 vCPUs (AMD EPYC)."]}}